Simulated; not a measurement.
{"material": "amorphous Si₀.₈Dy₀.₂O₁.₉ on 4H-SiC", "family": "amorphous insulators on GaN and silicon carbide", "design": {"channel": "4H-SiC", "host": "Si", "guest": "Dy", "share": 0.2, "nitrogen": 0}, "what": "one periodic stack of amorphous Si₀.₈Dy₀.₂O₁.₉ and 4H-SiC(0001), with two interfaces", "formula": "Dy8C120H24O88Si152", "method": "Quenched from the melt with the learned potential PET-MAD, and partly relaxed in r²SCAN (our DFT code) with the channel's inner planes held. The barriers use this stack's line-up, HSE06 edges for the channel, and dielectric-dependent PBE0 edges for the vibrating glass. The channel is two mirrored halves, whose backs are capped with hydrogen and face each other across a gap.", "check_against_measurements": {"summary": "Barriers for holes were compared with 18 photoemission values from three groups, mostly of simple oxides on GaN. A change of insulator within one group's values was 0.63 eV off, against 1.03 eV for predicting no change, but among the metal oxides alone it was hardly better than predicting no change. Barriers for electrons failed the same check (1.6 eV off, no better than no change), and oxynitrides, the interface's own dipole and the other properties are unchecked.", "properties": {"barrier for holes": {"bar": "missed, with an error in a change of 0.63 eV, where 0.5 was allowed and predicting no change gives 1.03", "least_change_taken_as_resolved": "0.65 eV"}}, "failed": {"barrier for electrons": "an error in a change of 1.63 eV, against a bar of 0.50 and 1.60 for predicting no change"}}, "known_limit": "Against 12 measured cases on GaN and SiC, ten of this method's conduction edges were within about 0.8 eV, as often high as low. MgO's was about 3 eV too low, and that of an oxide of Al and Ti 1.5 eV too high. So a change in the barrier for electrons between insulators was no better than predicting none. Where our DFT code holds a lanthanide's 4f shell in the core, it uses pslibrary's PAW files with an added f projector. That projector was set by agreement with VASP, so a repeat in VASP isn't wholly independent.", "caveats": ["The learned potential treated Dy as Y. DFT has Dy with its 4f shell in the core, so the edges leave out any 4f levels.", "By our own rule, a cell is partly crystallised if its cations' strongest Bragg peak is over half a perfect crystal's. Glassy ones have 0.15 to 0.4 of it, and some lie between.", "The hybrid's gaps of these glasses can miss those of real films by about 2 eV either way. Silica's is 9.9 eV against a measured 8.9 (Afanas'ev and Stesmans, 2000), and MgO's barriers on GaN are 2.3 eV for holes and 0.1 for electrons, against a measured 1.2 and 2.8 (Supardan and colleagues, 2019)."], "against_photoemission": "This very pair wasn't compared. In the check's SiO₂ on 4H-SiC, the insulator's conduction edge over the channel's valence edge is 0.13 eV above one group's measured value, and the barrier for holes is 0.88 eV above one group's measured value. This design may miss by another amount.", "quench_ps": 13.8, "partly_crystallised": false, "strongest_bragg_peak_of_the_cations": 0.229, "barriers_ev": {"electrons": 2.496, "holes": 2.635}, "r2scan_gap_at_one_k_point_ev": 2.916, "largest_force_left_ev_angstrom": 0.084, "structure_from_learned_potential": {"lattice_angstrom": [[9.228, 5.328, 0.0], [-9.228, 5.328, 0.0], [0.0, 0.0, 48.907]], "sites_fractional": [["Si", 0.9999, 0.5033, 0.5603], ["Si", 0.1656, 0.8379, 0.5605], ["Si", 0.9974, 0.0053, 0.5605], ["Si", 0.1621, 0.3303, 0.561], ["Si", 0.3381, 0.6715, 0.5626], ["Si", 0.3329, 0.1695, 0.5576], ["Si", 0.4972, 0.4986, 0.5598], ["Si", 0.6626, 0.8428, 0.5597], ["Si", 0.4935, 0.0031, 0.5595], ["Si", 0.6779, 0.3331, 0.5626], ["Si", 0.8208, 0.6657, 0.563], ["Si", 0.8318, 0.1628, 0.5586], ["C", 0.1693, 0.6698, 0.5494], ["C", 0.3293, 0.0009, 0.5455], ["C", 0.1654, 0.1691, 0.5466], ["C", 0.3295, 0.4999, 0.549], ["C", 0.4948, 0.836, 0.5472], ["C", 0.507, 0.3355, 0.5483], ["C", 0.6613, 0.6708, 0.5481], ["C", 0.8312, 0.9988, 0.5459], ["C", 0.6654, 0.1653, 0.5477], ["C", 0.8328, 0.5047, 0.5486], ["C", 0.9936, 0.8321, 0.55], ["C", 0.9985, 0.3347, 0.5474], ["Si", 0.1678, 0.6674, 0.5095], ["Si", 0.3325, 0.9997, 0.508], ["Si", 0.166, 0.1671, 0.5085], ["Si", 0.3322, 0.5, 0.5094], ["Si", 0.4985, 0.8334, 0.5087], ["Si", 0.5024, 0.334, 0.5092], ["Si", 0.6663, 0.6677, 0.5092], ["Si", 0.8329, 0.9994, 0.5082], ["Si", 0.6662, 0.1667, 0.5089], ["Si", 0.8327, 0.5009, 0.5094], ["Si", 0.9983, 0.8327, 0.5098], ["Si", 1.0, 0.3336, 0.5088], ["C", 0.1667, 0.5, 0.4961], ["C", 0.3333, 0.8333, 0.4961], ["C", 0.1667, 1.0, 0.4961], ["C", 0.3333, 0.3333, 0.4961], ["C", 0.5, 0.6667, 0.4961], ["C", 0.5, 0.1667, 0.4961], ["C", 0.6667, 0.5, 0.4961], ["C", 0.8333, 0.8333, 0.4961], ["C", 0.6667, 1.0, 0.4961], ["C", 0.8333, 0.3333, 0.4961], ["C", 0.0, 0.6667, 0.4961], ["C", 0.0, 0.1667, 0.4961], ["Si", 0.1667, 0.5, 0.4574], ["Si", 0.3333, 0.8333, 0.4574], ["Si", 0.1667, 1.0, 0.4574], ["Si", 0.3333, 0.3333, 0.4574], ["Si", 0.5, 0.6667, 0.4574], ["Si", 0.5, 0.1667, 0.4574], ["Si", 0.6667, 0.5, 0.4574], ["Si", 0.8333, 0.8333, 0.4574], ["Si", 0.6667, 1.0, 0.4574], ["Si", 0.8333, 0.3333, 0.4574], ["Si", 0.0, 0.6667, 0.4574], ["Si", 0.0, 0.1667, 0.4574], ["C", 0.1667, 0.6667, 0.4445], ["C", 0.3333, 0.0, 0.4445], ["C", 0.1667, 0.1667, 0.4445], ["C", 0.3333, 0.5, 0.4445], ["C", 0.5, 0.8333, 0.4445], ["C", 0.5, 0.3333, 0.4445], ["C", 0.6667, 0.6667, 0.4445], ["C", 0.8333, 0.0, 0.4445], ["C", 0.6667, 0.1667, 0.4445], ["C", 0.8333, 0.5, 0.4445], ["C", 0.0, 0.8333, 0.4445], ["C", 0.0, 0.3333, 0.4445], ["Si", 0.1667, 0.6667, 0.4059], ["Si", 0.3333, 0.0, 0.4059], ["Si", 0.1667, 0.1667, 0.4059], ["Si", 0.3333, 0.5, 0.4059], ["Si", 0.5, 0.8333, 0.4059], ["Si", 0.5, 0.3333, 0.4059], ["Si", 0.6667, 0.6667, 0.4059], ["Si", 0.8333, 0.0, 0.4059], ["Si", 0.6667, 0.1667, 0.4059], ["Si", 0.8333, 0.5, 0.4059], ["Si", 0.0, 0.8333, 0.4059], ["Si", 0.0, 0.3333, 0.4059], ["C", 1.0, 0.5, 0.3931], ["C", 0.1667, 0.8333, 0.3931], ["C", 0.0, 0.0, 0.3931], ["C", 0.1667, 0.3333, 0.3931], ["C", 0.3333, 0.6667, 0.3931], ["C", 0.3333, 0.1667, 0.3931], ["C", 0.5, 0.5, 0.3931], ["C", 0.6667, 0.8333, 0.3931], ["C", 0.5, 1.0, 0.3931], ["C", 0.6667, 0.3333, 0.3931], ["C", 0.8333, 0.6667, 0.3931], ["C", 0.8333, 0.1667, 0.3931], ["Si", 1.0, 0.5, 0.3544], ["Si", 0.1667, 0.8333, 0.3544], ["Si", 0.0, 0.0, 0.3544], ["Si", 0.1667, 0.3333, 0.3544], ["Si", 0.3333, 0.6667, 0.3544], ["Si", 0.3333, 0.1667, 0.3544], ["Si", 0.5, 0.5, 0.3544], ["Si", 0.6667, 0.8333, 0.3544], ["Si", 0.5, 1.0, 0.3544], ["Si", 0.6667, 0.3333, 0.3544], ["Si", 0.8333, 0.6667, 0.3544], ["Si", 0.8333, 0.1667, 0.3544], ["C", 0.1667, 0.6667, 0.3415], ["C", 0.3333, 0.0, 0.3415], ["C", 0.1667, 0.1667, 0.3415], ["C", 0.3333, 0.5, 0.3415], ["C", 0.5, 0.8333, 0.3415], ["C", 0.5, 0.3333, 0.3415], ["C", 0.6667, 0.6667, 0.3415], ["C", 0.8333, 0.0, 0.3415], ["C", 0.6667, 0.1667, 0.3415], ["C", 0.8333, 0.5, 0.3415], ["C", 0.0, 0.8333, 0.3415], ["C", 0.0, 0.3333, 0.3415], ["H", 0.1667, 0.6667, 0.3196], ["H", 0.3333, 0.0, 0.3196], ["H", 0.1667, 0.1667, 0.3196], ["H", 0.3333, 0.5, 0.3196], ["H", 0.5, 0.8333, 0.3196], ["H", 0.5, 0.3333, 0.3196], ["H", 0.6667, 0.6667, 0.3196], ["H", 0.8333, 0.0, 0.3196], ["H", 0.6667, 0.1667, 0.3196], ["H", 0.8333, 0.5, 0.3196], ["H", 0.0, 0.8333, 0.3196], ["H", 0.0, 0.3333, 0.3196], ["Si", 0.0037, 0.5017, 0.0013], ["Si", 0.1703, 0.8377, 0.001], ["Si", 0.0024, 0.0014, 0.9995], ["Si", 0.1696, 0.3335, 0.9995], ["Si", 0.3344, 0.6689, 0.9977], ["Si", 0.334, 0.1669, 0.0008], ["Si", 0.5057, 0.5069, 0.9993], ["Si", 0.6705, 0.8364, 0.0014], ["Si", 0.5022, 0.004, 0.0007], ["Si", 0.6758, 0.3363, 0.9985], ["Si", 0.8357, 0.6697, 0.001], ["Si", 0.839, 0.1705, 0.0006], ["C", 0.1704, 0.6695, 0.0122], ["C", 0.3365, 0.0032, 0.0142], ["C", 0.1695, 0.1677, 0.0133], ["C", 0.337, 0.504, 0.0115], ["C", 0.5005, 0.835, 0.0118], ["C", 0.5049, 0.3364, 0.0104], ["C", 0.6693, 0.6691, 0.0142], ["C", 0.8363, 0.0031, 0.0128], ["C", 0.6698, 0.1689, 0.0127], ["C", 0.8359, 0.5025, 0.013], ["C", 0.0025, 0.8347, 0.0129], ["C", 0.0045, 0.3356, 0.0137], ["Si", 0.1676, 0.667, 0.0513], ["Si", 0.3336, 0.0007, 0.0521], ["Si", 0.167, 0.1667, 0.0515], ["Si", 0.334, 0.5011, 0.0508], ["Si", 0.4995, 0.8332, 0.0512], ["Si", 0.5012, 0.3341, 0.0508], ["Si", 0.6668, 0.6668, 0.052], ["Si", 0.8341, 0.0008, 0.0515], ["Si", 0.6672, 0.1672, 0.0514], ["Si", 0.8333, 0.5001, 0.0516], ["Si", 0.0004, 0.8336, 0.0515], ["Si", 0.0009, 0.3334, 0.0517], ["C", 0.1667, 0.5, 0.0642], ["C", 0.3333, 0.8333, 0.0642], ["C", 0.1667, 1.0, 0.0642], ["C", 0.3333, 0.3333, 0.0642], ["C", 0.5, 0.6667, 0.0642], ["C", 0.5, 0.1667, 0.0642], ["C", 0.6667, 0.5, 0.0642], ["C", 0.8333, 0.8333, 0.0642], ["C", 0.6667, 1.0, 0.0642], ["C", 0.8333, 0.3333, 0.0642], ["C", 0.0, 0.6667, 0.0642], ["C", 0.0, 0.1667, 0.0642], ["Si", 0.1667, 0.5, 0.103], ["Si", 0.3333, 0.8333, 0.103], ["Si", 0.1667, 1.0, 0.103], ["Si", 0.3333, 0.3333, 0.103], ["Si", 0.5, 0.6667, 0.103], ["Si", 0.5, 0.1667, 0.103], ["Si", 0.6667, 0.5, 0.103], ["Si", 0.8333, 0.8333, 0.103], ["Si", 0.6667, 1.0, 0.103], ["Si", 0.8333, 0.3333, 0.103], ["Si", 0.0, 0.6667, 0.103], ["Si", 0.0, 0.1667, 0.103], ["C", 0.1667, 0.6667, 0.1159], ["C", 0.3333, 0.0, 0.1159], ["C", 0.1667, 0.1667, 0.1159], ["C", 0.3333, 0.5, 0.1159], ["C", 0.5, 0.8333, 0.1159], ["C", 0.5, 0.3333, 0.1159], ["C", 0.6667, 0.6667, 0.1159], ["C", 0.8333, 0.0, 0.1159], ["C", 0.6667, 0.1667, 0.1159], ["C", 0.8333, 0.5, 0.1159], ["C", 0.0, 0.8333, 0.1159], ["C", 0.0, 0.3333, 0.1159], ["Si", 0.1667, 0.6667, 0.1545], ["Si", 0.3333, 0.0, 0.1545], ["Si", 0.1667, 0.1667, 0.1545], ["Si", 0.3333, 0.5, 0.1545], ["Si", 0.5, 0.8333, 0.1545], ["Si", 0.5, 0.3333, 0.1545], ["Si", 0.6667, 0.6667, 0.1545], ["Si", 0.8333, 0.0, 0.1545], ["Si", 0.6667, 0.1667, 0.1545], ["Si", 0.8333, 0.5, 0.1545], ["Si", 0.0, 0.8333, 0.1545], ["Si", 0.0, 0.3333, 0.1545], ["C", 1.0, 0.5, 0.1672], ["C", 0.1667, 0.8333, 0.1672], ["C", 0.0, 0.0, 0.1672], ["C", 0.1667, 0.3333, 0.1672], ["C", 0.3333, 0.6667, 0.1672], ["C", 0.3333, 0.1667, 0.1672], ["C", 0.5, 0.5, 0.1672], ["C", 0.6667, 0.8333, 0.1672], ["C", 0.5, 1.0, 0.1672], ["C", 0.6667, 0.3333, 0.1672], ["C", 0.8333, 0.6667, 0.1672], ["C", 0.8333, 0.1667, 0.1672], ["Si", 1.0, 0.5, 0.2059], ["Si", 0.1667, 0.8333, 0.2059], ["Si", 0.0, 0.0, 0.2059], ["Si", 0.1667, 0.3333, 0.2059], ["Si", 0.3333, 0.6667, 0.2059], ["Si", 0.3333, 0.1667, 0.2059], ["Si", 0.5, 0.5, 0.2059], ["Si", 0.6667, 0.8333, 0.2059], ["Si", 0.5, 1.0, 0.2059], ["Si", 0.6667, 0.3333, 0.2059], ["Si", 0.8333, 0.6667, 0.2059], ["Si", 0.8333, 0.1667, 0.2059], ["C", 0.1667, 0.6667, 0.2188], ["C", 0.3333, 0.0, 0.2188], ["C", 0.1667, 0.1667, 0.2188], ["C", 0.3333, 0.5, 0.2188], ["C", 0.5, 0.8333, 0.2188], ["C", 0.5, 0.3333, 0.2188], ["C", 0.6667, 0.6667, 0.2188], ["C", 0.8333, 0.0, 0.2188], ["C", 0.6667, 0.1667, 0.2188], ["C", 0.8333, 0.5, 0.2188], ["C", 0.0, 0.8333, 0.2188], ["C", 0.0, 0.3333, 0.2188], ["H", 0.1667, 0.6667, 0.2407], ["H", 0.3333, 0.0, 0.2407], ["H", 0.1667, 0.1667, 0.2407], ["H", 0.3333, 0.5, 0.2407], ["H", 0.5, 0.8333, 0.2407], ["H", 0.5, 0.3333, 0.2407], ["H", 0.6667, 0.6667, 0.2407], ["H", 0.8333, 0.0, 0.2407], ["H", 0.6667, 0.1667, 0.2407], ["H", 0.8333, 0.5, 0.2407], ["H", 0.0, 0.8333, 0.2407], ["H", 0.0, 0.3333, 0.2407], ["Si", 0.6252, 0.5804, 0.6148], ["O", 0.7255, 0.0904, 0.8356], ["Si", 0.1784, 0.852, 0.9076], ["O", 0.1264, 0.5969, 0.6463], ["O", 0.4886, 0.8758, 0.64], ["O", 0.3383, 0.6775, 0.7757], ["O", 0.6609, 0.4542, 0.8397], ["O", 0.3273, 0.2936, 0.9089], ["O", 0.1923, 0.7165, 0.9209], ["O", 0.3589, 0.8613, 0.8368], ["O", 0.384, 0.363, 0.8221], ["O", 0.9652, 0.3059, 0.6269], ["Dy", 0.7875, 0.836, 0.7728], ["O", 0.1851, 0.8332, 0.8748], ["O", 0.995, 0.4895, 0.6926], ["Si", 0.8988, 0.2438, 0.8985], ["Si", 0.8172, 0.6494, 0.6945], ["Dy", 0.4768, 0.3367, 0.8594], ["O", 0.348, 0.7092, 0.6811], ["Si", 0.3041, 0.6641, 0.931], ["O", 0.367, 0.6831, 0.5974], ["O", 0.2656, 0.0388, 0.8181], ["O", 0.052, 0.8925, 0.9115], ["O", 0.4127, 0.8739, 0.7389], ["O", 0.6526, 0.1329, 0.7375], ["Dy", 0.1436, 0.1631, 0.9388], ["O", 0.8406, 0.1535, 0.5916], ["Si", 0.5275, 0.4257, 0.668], ["O", 0.29, 0.4162, 0.7776], ["O", 0.7101, 0.3385, 0.9651], ["O", 0.1432, 0.4004, 0.8232], ["O", 0.1642, 0.788, 0.7739], ["Si", 0.3201, 0.4317, 0.8992], ["Si", 0.058, 0.1467, 0.6708], ["O", 0.3238, 0.9925, 0.9219], ["O", 0.1305, 0.3213, 0.6729], ["Si", 0.4092, 0.5769, 0.7663], ["O", 0.696, 0.9124, 0.7306], ["O", 0.8459, 0.1929, 0.9672], ["O", 0.937, 0.9353, 0.7404], ["Si", 0.8469, 0.9339, 0.7144], ["O", 0.5793, 0.6906, 0.6294], ["O", 0.0435, 0.0125, 0.8488], ["O", 0.3325, 0.1588, 0.5906], ["Si", 0.8596, 0.3415, 0.9541], ["O", 0.8634, 0.6433, 0.7857], ["O", 0.175, 0.0905, 0.6761], ["Si", 0.1261, 0.4295, 0.8548], ["O", 0.5688, 0.6274, 0.7795], ["O", 0.3285, 0.1435, 0.9662], ["O", 0.6593, 0.5068, 0.6901], ["Si", 0.8719, 0.3808, 0.6142], ["O", 0.1725, 0.3249, 0.9669], ["Dy", 0.9234, 0.9479, 0.8844], ["O", 0.673, 0.8214, 0.968], ["O", 0.252, 0.5012, 0.9197], ["Si", 0.2701, 0.7486, 0.7554], ["O", 0.6347, 0.3408, 0.7647], ["Si", 0.3377, 0.0009, 0.9549], ["Si", 0.6884, 0.0825, 0.8034], ["Si", 0.0277, 0.7514, 0.7944], ["O", 0.9741, 0.3395, 0.8709], ["O", 0.4862, 0.5535, 0.8893], ["O", 0.3297, 0.6739, 0.9638], ["O", 0.8185, 0.673, 0.9674], ["Si", 0.9773, 0.5352, 0.7238], ["O", 0.1448, 0.3114, 0.5952], ["Si", 0.5788, 0.9705, 0.7256], ["O", 0.4119, 0.5674, 0.734], ["O", 0.9287, 0.07, 0.6935], ["O", 0.9981, 0.502, 0.5937], ["O", 0.2373, 0.3898, 0.8702], ["Si", 0.521, 0.7917, 0.6157], ["O", 0.9847, 0.1537, 0.9062], ["Si", 0.6816, 0.6839, 0.9556], ["O", 0.4689, 0.0079, 0.593], ["Si", 0.4329, 0.8748, 0.6724], ["O", 0.0076, 0.896, 0.7989], ["O", 0.1874, 0.8655, 0.5937], ["O", 0.4637, 0.7612, 0.9149], ["O", 0.5718, 0.9672, 0.6924], ["O", 0.0742, 0.7209, 0.825], ["O", 0.905, 0.3534, 0.9227], ["Dy", 0.5861, 0.9929, 0.8674], ["O", 0.4929, 0.493, 0.593], ["Dy", 0.6359, 0.4723, 0.7968], ["O", 0.1237, 0.1708, 0.803], ["O", 0.5208, 0.063, 0.8023], ["Dy", 0.2115, 0.4668, 0.635], ["O", 0.9321, 0.6729, 0.6702], ["O", 0.6986, 0.9506, 0.7905], ["O", 0.4739, 0.1235, 0.854], ["Si", 0.7354, 0.2752, 0.7572], ["O", 0.0011, 0.1043, 0.6394], ["O", 0.9929, 0.4874, 0.9679], ["Si", 0.3268, 0.0171, 0.6043], ["O", 0.7773, 0.6481, 0.5966], ["O", 0.6092, 0.4693, 0.6381], ["Dy", 0.2736, 0.5133, 0.7006], ["Si", 0.4059, 0.0296, 0.8262], ["O", 0.8937, 0.6275, 0.7221], ["O", 0.5336, 0.5362, 0.9657], ["Si", 0.9817, 0.1673, 0.6099], ["Si", 0.2391, 0.3413, 0.807], ["O", 0.6469, 0.8712, 0.5924], ["O", 0.7212, 0.3295, 0.5955], ["O", 0.9928, 0.0332, 0.5927], ["O", 0.6769, 0.8371, 0.8792], ["O", 0.4834, 0.0088, 0.9669], ["Si", 0.5793, 0.718, 0.9014], ["O", 0.6924, 0.7104, 0.9229], ["O", 0.1512, 0.6258, 0.7336], ["O", 0.3158, 0.0474, 0.6352], ["O", 0.0041, 0.0017, 0.967], ["O", 0.3406, 0.958, 0.6791], ["Si", 0.11, 0.033, 0.8186], ["Si", 0.1938, 0.7486, 0.8478], ["O", 0.7319, 0.1284, 0.8956], ["O", 0.8462, 0.4421, 0.6425], ["O", 0.4062, 0.4736, 0.6689], ["O", 0.7957, 0.7874, 0.6965], ["O", 0.1947, 0.8601, 0.9677], ["Si", 0.9799, 0.554, 0.6623], ["Si", 0.3212, 0.0894, 0.6669], ["O", 0.7849, 0.2295, 0.7857], ["O", 0.8891, 0.3941, 0.7426], ["O", 0.1842, 0.6014, 0.8583], ["O", 0.4572, 0.2507, 0.6726]]}, "structure_after_r2scan": {"lattice_angstrom": [[9.228, 5.328, 0.0], [-9.228, 5.328, 0.0], [0.0, 0.0, 48.907]], "sites_fractional": [["Si", 0.9989, 0.5001, 0.5604], ["Si", 0.1645, 0.8352, 0.5603], ["Si", 0.996, 0.0024, 0.5601], ["Si", 0.1612, 0.3277, 0.5607], ["Si", 0.3374, 0.6691, 0.5624], ["Si", 0.3317, 0.1671, 0.5579], ["Si", 0.4962, 0.4962, 0.5598], ["Si", 0.6617, 0.8403, 0.5598], ["Si", 0.493, 0.0009, 0.5594], ["Si", 0.6763, 0.3305, 0.5624], ["Si", 0.82, 0.6627, 0.5628], ["Si", 0.8308, 0.1615, 0.5584], ["C", 0.1681, 0.6673, 0.5494], ["C", 0.3287, 0.9991, 0.5455], ["C", 0.1647, 0.1667, 0.5466], ["C", 0.3287, 0.4978, 0.549], ["C", 0.4944, 0.8341, 0.5472], ["C", 0.5052, 0.3333, 0.5483], ["C", 0.6605, 0.6686, 0.5481], ["C", 0.8299, 0.9971, 0.5459], ["C", 0.6643, 0.1633, 0.5475], ["C", 0.8324, 0.5026, 0.5485], ["C", 0.9927, 0.83, 0.5498], ["C", 0.9979, 0.3328, 0.5472], ["Si", 0.1676, 0.6669, 0.5096], ["Si", 0.3325, 0.9995, 0.5081], ["Si", 0.166, 0.1667, 0.5085], ["Si", 0.3319, 0.4996, 0.5094], ["Si", 0.4984, 0.8331, 0.5088], ["Si", 0.5022, 0.3334, 0.5092], ["Si", 0.6661, 0.6674, 0.5092], ["Si", 0.8325, 0.9991, 0.5082], ["Si", 0.6659, 0.1661, 0.5089], ["Si", 0.8327, 0.5006, 0.5095], ["Si", 0.998, 0.8322, 0.5098], ["Si", 0.9999, 0.3333, 0.5088], ["C", 0.1667, 0.5, 0.4961], ["C", 0.3333, 0.8333, 0.4961], ["C", 0.1667, 1.0, 0.4961], ["C", 0.3333, 0.3333, 0.4961], ["C", 0.5, 0.6667, 0.4961], ["C", 0.5, 0.1667, 0.4961], ["C", 0.6667, 0.5, 0.4961], ["C", 0.8333, 0.8333, 0.4961], ["C", 0.6667, 1.0, 0.4961], ["C", 0.8333, 0.3333, 0.4961], ["C", 0.0, 0.6667, 0.4961], ["C", 0.0, 0.1667, 0.4961], ["Si", 0.1667, 0.5, 0.4574], ["Si", 0.3333, 0.8333, 0.4574], ["Si", 0.1667, 1.0, 0.4574], ["Si", 0.3333, 0.3333, 0.4574], ["Si", 0.5, 0.6667, 0.4574], ["Si", 0.5, 0.1667, 0.4574], ["Si", 0.6667, 0.5, 0.4574], ["Si", 0.8333, 0.8333, 0.4574], ["Si", 0.6667, 1.0, 0.4574], ["Si", 0.8333, 0.3333, 0.4574], ["Si", 0.0, 0.6667, 0.4574], ["Si", 0.0, 0.1667, 0.4574], ["C", 0.1667, 0.6667, 0.4445], ["C", 0.3333, 0.0, 0.4445], ["C", 0.1667, 0.1667, 0.4445], ["C", 0.3333, 0.5, 0.4445], ["C", 0.5, 0.8333, 0.4445], ["C", 0.5, 0.3333, 0.4445], ["C", 0.6667, 0.6667, 0.4445], ["C", 0.8333, 0.0, 0.4445], ["C", 0.6667, 0.1667, 0.4445], ["C", 0.8333, 0.5, 0.4445], ["C", 0.0, 0.8333, 0.4445], ["C", 0.0, 0.3333, 0.4445], ["Si", 0.1667, 0.6667, 0.4059], ["Si", 0.3333, 0.0, 0.4059], ["Si", 0.1667, 0.1667, 0.4059], ["Si", 0.3333, 0.5, 0.4059], ["Si", 0.5, 0.8333, 0.4059], ["Si", 0.5, 0.3333, 0.4059], ["Si", 0.6667, 0.6667, 0.4059], ["Si", 0.8333, 0.0, 0.4059], ["Si", 0.6667, 0.1667, 0.4059], ["Si", 0.8333, 0.5, 0.4059], ["Si", 0.0, 0.8333, 0.4059], ["Si", 0.0, 0.3333, 0.4059], ["C", 1.0, 0.5, 0.3931], ["C", 0.1667, 0.8333, 0.3931], ["C", 0.0, 0.0, 0.3931], ["C", 0.1667, 0.3333, 0.3931], ["C", 0.3333, 0.6667, 0.3931], ["C", 0.3333, 0.1667, 0.3931], ["C", 0.5, 0.5, 0.3931], ["C", 0.6667, 0.8333, 0.3931], ["C", 0.5, 1.0, 0.3931], ["C", 0.6667, 0.3333, 0.3931], ["C", 0.8333, 0.6667, 0.3931], ["C", 0.8333, 0.1667, 0.3931], ["Si", 1.0, 0.5, 0.3544], ["Si", 0.1667, 0.8333, 0.3544], ["Si", 0.0, 0.0, 0.3544], ["Si", 0.1667, 0.3333, 0.3544], ["Si", 0.3333, 0.6667, 0.3544], ["Si", 0.3333, 0.1667, 0.3544], ["Si", 0.5, 0.5, 0.3544], ["Si", 0.6667, 0.8333, 0.3544], ["Si", 0.5, 1.0, 0.3544], ["Si", 0.6667, 0.3333, 0.3544], ["Si", 0.8333, 0.6667, 0.3544], ["Si", 0.8333, 0.1667, 0.3544], ["C", 0.1667, 0.6667, 0.3415], ["C", 0.3333, 0.0, 0.3415], ["C", 0.1667, 0.1667, 0.3415], ["C", 0.3333, 0.5, 0.3415], ["C", 0.5, 0.8333, 0.3415], ["C", 0.5, 0.3333, 0.3415], ["C", 0.6667, 0.6667, 0.3415], ["C", 0.8333, 0.0, 0.3415], ["C", 0.6667, 0.1667, 0.3415], ["C", 0.8333, 0.5, 0.3415], ["C", 0.0, 0.8333, 0.3415], ["C", 0.0, 0.3333, 0.3415], ["H", 0.1667, 0.6667, 0.3196], ["H", 0.3333, 0.0, 0.3196], ["H", 0.1667, 0.1667, 0.3196], ["H", 0.3333, 0.5, 0.3196], ["H", 0.5, 0.8333, 0.3196], ["H", 0.5, 0.3333, 0.3196], ["H", 0.6667, 0.6667, 0.3196], ["H", 0.8333, 0.0, 0.3196], ["H", 0.6667, 0.1667, 0.3196], ["H", 0.8333, 0.5, 0.3196], ["H", 0.0, 0.8333, 0.3196], ["H", 0.0, 0.3333, 0.3196], ["Si", 0.0028, 0.4998, 0.001], ["Si", 0.1695, 0.8355, 0.0009], ["Si", 0.0016, 0.9994, 0.9994], ["Si", 0.1689, 0.3325, 0.9997], ["Si", 0.3341, 0.6667, 0.9978], ["Si", 0.3333, 0.165, 0.0005], ["Si", 0.5048, 0.5047, 0.9994], ["Si", 0.6699, 0.8347, 0.0011], ["Si", 0.5015, 0.0025, 0.0005], ["Si", 0.6752, 0.3347, 0.9984], ["Si", 0.8354, 0.6677, 0.0011], ["Si", 0.838, 0.1687, 0.0006], ["C", 0.1697, 0.6677, 0.012], ["C", 0.3358, 0.0016, 0.014], ["C", 0.1691, 0.1664, 0.0131], ["C", 0.3366, 0.5024, 0.0116], ["C", 0.5004, 0.8338, 0.0116], ["C", 0.5043, 0.3345, 0.0102], ["C", 0.6688, 0.6677, 0.0141], ["C", 0.8356, 0.0015, 0.0127], ["C", 0.6689, 0.1672, 0.0126], ["C", 0.8357, 0.5011, 0.013], ["C", 0.0022, 0.8332, 0.0129], ["C", 0.0038, 0.3342, 0.0137], ["Si", 0.1673, 0.6665, 0.0512], ["Si", 0.3335, 0.0004, 0.052], ["Si", 0.1669, 0.1663, 0.0514], ["Si", 0.334, 0.5008, 0.0508], ["Si", 0.4996, 0.833, 0.051], ["Si", 0.501, 0.3336, 0.0507], ["Si", 0.6668, 0.6666, 0.0519], ["Si", 0.8339, 0.0005, 0.0514], ["Si", 0.6669, 0.1668, 0.0513], ["Si", 0.8333, 0.4999, 0.0515], ["Si", 0.0003, 0.8333, 0.0514], ["Si", 0.0008, 0.3332, 0.0517], ["C", 0.1667, 0.5, 0.0642], ["C", 0.3333, 0.8333, 0.0642], ["C", 0.1667, 1.0, 0.0642], ["C", 0.3333, 0.3333, 0.0642], ["C", 0.5, 0.6667, 0.0642], ["C", 0.5, 0.1667, 0.0642], ["C", 0.6667, 0.5, 0.0642], ["C", 0.8333, 0.8333, 0.0642], ["C", 0.6667, 1.0, 0.0642], ["C", 0.8333, 0.3333, 0.0642], ["C", 0.0, 0.6667, 0.0642], ["C", 0.0, 0.1667, 0.0642], ["Si", 0.1667, 0.5, 0.103], ["Si", 0.3333, 0.8333, 0.103], ["Si", 0.1667, 1.0, 0.103], ["Si", 0.3333, 0.3333, 0.103], ["Si", 0.5, 0.6667, 0.103], ["Si", 0.5, 0.1667, 0.103], ["Si", 0.6667, 0.5, 0.103], ["Si", 0.8333, 0.8333, 0.103], ["Si", 0.6667, 1.0, 0.103], ["Si", 0.8333, 0.3333, 0.103], ["Si", 0.0, 0.6667, 0.103], ["Si", 0.0, 0.1667, 0.103], ["C", 0.1667, 0.6667, 0.1159], ["C", 0.3333, 0.0, 0.1159], ["C", 0.1667, 0.1667, 0.1159], ["C", 0.3333, 0.5, 0.1159], ["C", 0.5, 0.8333, 0.1159], ["C", 0.5, 0.3333, 0.1159], ["C", 0.6667, 0.6667, 0.1159], ["C", 0.8333, 0.0, 0.1159], ["C", 0.6667, 0.1667, 0.1159], ["C", 0.8333, 0.5, 0.1159], ["C", 0.0, 0.8333, 0.1159], ["C", 0.0, 0.3333, 0.1159], ["Si", 0.1667, 0.6667, 0.1545], ["Si", 0.3333, 0.0, 0.1545], ["Si", 0.1667, 0.1667, 0.1545], ["Si", 0.3333, 0.5, 0.1545], ["Si", 0.5, 0.8333, 0.1545], ["Si", 0.5, 0.3333, 0.1545], ["Si", 0.6667, 0.6667, 0.1545], ["Si", 0.8333, 0.0, 0.1545], ["Si", 0.6667, 0.1667, 0.1545], ["Si", 0.8333, 0.5, 0.1545], ["Si", 0.0, 0.8333, 0.1545], ["Si", 0.0, 0.3333, 0.1545], ["C", 1.0, 0.5, 0.1672], ["C", 0.1667, 0.8333, 0.1672], ["C", 0.0, 0.0, 0.1672], ["C", 0.1667, 0.3333, 0.1672], ["C", 0.3333, 0.6667, 0.1672], ["C", 0.3333, 0.1667, 0.1672], ["C", 0.5, 0.5, 0.1672], ["C", 0.6667, 0.8333, 0.1672], ["C", 0.5, 1.0, 0.1672], ["C", 0.6667, 0.3333, 0.1672], ["C", 0.8333, 0.6667, 0.1672], ["C", 0.8333, 0.1667, 0.1672], ["Si", 1.0, 0.5, 0.2059], ["Si", 0.1667, 0.8333, 0.2059], ["Si", 0.0, 0.0, 0.2059], ["Si", 0.1667, 0.3333, 0.2059], ["Si", 0.3333, 0.6667, 0.2059], ["Si", 0.3333, 0.1667, 0.2059], ["Si", 0.5, 0.5, 0.2059], ["Si", 0.6667, 0.8333, 0.2059], ["Si", 0.5, 1.0, 0.2059], ["Si", 0.6667, 0.3333, 0.2059], ["Si", 0.8333, 0.6667, 0.2059], ["Si", 0.8333, 0.1667, 0.2059], ["C", 0.1667, 0.6667, 0.2188], ["C", 0.3333, 0.0, 0.2188], ["C", 0.1667, 0.1667, 0.2188], ["C", 0.3333, 0.5, 0.2188], ["C", 0.5, 0.8333, 0.2188], ["C", 0.5, 0.3333, 0.2188], ["C", 0.6667, 0.6667, 0.2188], ["C", 0.8333, 0.0, 0.2188], ["C", 0.6667, 0.1667, 0.2188], ["C", 0.8333, 0.5, 0.2188], ["C", 0.0, 0.8333, 0.2188], ["C", 0.0, 0.3333, 0.2188], ["H", 0.1667, 0.6667, 0.2407], ["H", 0.3333, 0.0, 0.2407], ["H", 0.1667, 0.1667, 0.2407], ["H", 0.3333, 0.5, 0.2407], ["H", 0.5, 0.8333, 0.2407], ["H", 0.5, 0.3333, 0.2407], ["H", 0.6667, 0.6667, 0.2407], ["H", 0.8333, 0.0, 0.2407], ["H", 0.6667, 0.1667, 0.2407], ["H", 0.8333, 0.5, 0.2407], ["H", 0.0, 0.8333, 0.2407], ["H", 0.0, 0.3333, 0.2407], ["Si", 0.6249, 0.5751, 0.6146], ["O", 0.725, 0.0669, 0.8362], ["Si", 0.1777, 0.8414, 0.9075], ["O", 0.1248, 0.5763, 0.648], ["O", 0.4886, 0.87, 0.64], ["O", 0.3364, 0.6568, 0.7745], ["O", 0.6604, 0.443, 0.8408], ["O", 0.3283, 0.2848, 0.9095], ["O", 0.1932, 0.7075, 0.9209], ["O", 0.3589, 0.8454, 0.8364], ["O", 0.3819, 0.344, 0.8233], ["O", 0.9666, 0.2966, 0.6274], ["Dy", 0.7892, 0.8139, 0.7726], ["O", 0.1918, 0.8245, 0.8748], ["O", 0.9853, 0.4657, 0.6929], ["Si", 0.8949, 0.2346, 0.8985], ["Si", 0.8114, 0.6299, 0.6945], ["Dy", 0.4764, 0.3196, 0.8603], ["O", 0.3524, 0.7029, 0.6816], ["Si", 0.305, 0.6557, 0.9312], ["O", 0.368, 0.6799, 0.5971], ["O", 0.2683, 0.0219, 0.8164], ["O", 0.0469, 0.8752, 0.9106], ["O", 0.4065, 0.8551, 0.7384], ["O", 0.6473, 0.1131, 0.739], ["Dy", 0.1406, 0.1638, 0.9395], ["O", 0.8414, 0.1564, 0.5917], ["Si", 0.5216, 0.4149, 0.667], ["O", 0.2916, 0.3978, 0.7783], ["O", 0.7093, 0.3363, 0.9649], ["O", 0.1439, 0.3853, 0.8236], ["O", 0.1604, 0.7661, 0.7739], ["Si", 0.3218, 0.4226, 0.8994], ["Si", 0.0521, 0.1306, 0.6708], ["O", 0.3208, 0.9846, 0.9217], ["O", 0.1266, 0.3047, 0.6735], ["Si", 0.4065, 0.5553, 0.7653], ["O", 0.687, 0.8909, 0.7297], ["O", 0.8448, 0.1899, 0.9671], ["O", 0.9321, 0.9218, 0.74], ["Si", 0.8397, 0.9163, 0.714], ["O", 0.5801, 0.686, 0.6292], ["O", 0.0467, 0.9919, 0.8486], ["O", 0.3302, 0.1542, 0.5909], ["Si", 0.8578, 0.3378, 0.954], ["O", 0.8608, 0.6255, 0.7867], ["O", 0.167, 0.0721, 0.6762], ["Si", 0.1255, 0.4161, 0.8551], ["O", 0.568, 0.6076, 0.7778], ["O", 0.3258, 0.1401, 0.9658], ["O", 0.6509, 0.4917, 0.6897], ["Si", 0.8696, 0.367, 0.6135], ["O", 0.172, 0.3252, 0.967], ["Dy", 0.9234, 0.9372, 0.8843], ["O", 0.6736, 0.8182, 0.9677], ["O", 0.2536, 0.4928, 0.9198], ["Si", 0.266, 0.728, 0.755], ["O", 0.6373, 0.32, 0.7678], ["Si", 0.3356, 0.9974, 0.9547], ["Si", 0.6904, 0.0583, 0.8038], ["Si", 0.0268, 0.7331, 0.7948], ["O", 0.9716, 0.3281, 0.8707], ["O", 0.4859, 0.5451, 0.8891], ["O", 0.3301, 0.6687, 0.9639], ["O", 0.8178, 0.6688, 0.9675], ["Si", 0.9694, 0.5131, 0.7241], ["O", 0.1443, 0.3056, 0.5949], ["Si", 0.5739, 0.954, 0.7256], ["O", 0.4009, 0.54, 0.733], ["O", 0.9189, 0.0505, 0.6927], ["O", 0.9965, 0.4925, 0.5938], ["O", 0.2351, 0.3761, 0.8708], ["Si", 0.5207, 0.7862, 0.6156], ["O", 0.9799, 0.1437, 0.9061], ["Si", 0.6811, 0.6795, 0.9558], ["O", 0.4681, 0.0053, 0.5928], ["Si", 0.4333, 0.8674, 0.6725], ["O", 0.01, 0.8799, 0.7982], ["O", 0.1859, 0.8618, 0.5934], ["O", 0.464, 0.7522, 0.9148], ["O", 0.5714, 0.9628, 0.6925], ["O", 0.0745, 0.7049, 0.8252], ["O", 0.9011, 0.3457, 0.9224], ["Dy", 0.5829, 0.9783, 0.8679], ["O", 0.4917, 0.4895, 0.593], ["Dy", 0.6323, 0.4564, 0.798], ["O", 0.1233, 0.154, 0.8033], ["O", 0.5239, 0.0407, 0.8019], ["Dy", 0.2126, 0.4493, 0.6351], ["O", 0.9277, 0.6529, 0.6705], ["O", 0.6992, 0.9253, 0.7912], ["O", 0.4758, 0.1103, 0.8527], ["Si", 0.7354, 0.2537, 0.7589], ["O", 0.0003, 0.0939, 0.639], ["O", 0.9912, 0.4835, 0.9677], ["Si", 0.3252, 0.0121, 0.6043], ["O", 0.7759, 0.6433, 0.5962], ["O", 0.6079, 0.4617, 0.6376], ["Dy", 0.2662, 0.5019, 0.6997], ["Si", 0.4078, 0.0129, 0.8252], ["O", 0.8839, 0.6036, 0.7223], ["O", 0.5323, 0.533, 0.9657], ["Si", 0.9809, 0.1606, 0.6099], ["Si", 0.2385, 0.3242, 0.8077], ["O", 0.6472, 0.8685, 0.5926], ["O", 0.7196, 0.3247, 0.5951], ["O", 0.9879, 0.0279, 0.5923], ["O", 0.6777, 0.8276, 0.8792], ["O", 0.4823, 0.0078, 0.9667], ["Si", 0.5794, 0.7086, 0.9015], ["O", 0.692, 0.7013, 0.923], ["O", 0.1449, 0.6059, 0.7332], ["O", 0.3113, 0.0362, 0.6352], ["O", 0.0034, 0.9987, 0.9668], ["O", 0.3379, 0.9475, 0.6791], ["Si", 0.1124, 0.0157, 0.8183], ["Si", 0.1954, 0.7355, 0.8481], ["O", 0.7275, 0.1219, 0.8953], ["O", 0.8424, 0.425, 0.6423], ["O", 0.3995, 0.463, 0.6667], ["O", 0.7928, 0.7694, 0.6966], ["O", 0.1937, 0.8568, 0.9675], ["Si", 0.9746, 0.5329, 0.6626], ["Si", 0.3156, 0.0767, 0.6669], ["O", 0.79, 0.2042, 0.786], ["O", 0.8855, 0.3735, 0.7433], ["O", 0.1848, 0.5881, 0.8586], ["O", 0.4492, 0.2402, 0.6717]]}, "definitions": "The barrier for holes is the channel's valence edge less the insulator's, and that for electrons is the insulator's conduction edge less the channel's. By our own rule, the glass's valence edge passes over one filled level for every 20 anions, which in oxides usually puts it 0.2 to 0.7 eV under the highest, and with nitrogen can put it further. Its conduction edge passes over up to as many empty levels that are spread over fewer than ten atoms.", "run_times": ["r²SCAN and HSE06 on the channel's crystal in our DFT code (8 atoms): 8 s on 16 vCPUs (Intel Xeon).", "melt, quench and vibrations of the glass with PET-MAD, 6 runs (116 atoms): 1,888 to 2,020 s each on 4 vCPUs (AMD EPYC).", "r²SCAN relaxation of the glass in our DFT code, 6 runs (116 atoms): 242 to 491 s each on 16 vCPUs (AMD EPYC, Intel Xeon).", "levels of the glass in our DFT code, once with HSE06 and twice with dielectric-dependent PBE0, 6 runs (116 atoms): 271 to 498 s each on 16 vCPUs (AMD EPYC, Intel Xeon).", "melt and quench of the insulator on the channel with PET-MAD, 10 runs (296 atoms): 737 to 2,373 s each on 16 vCPUs (AMD EPYC, Intel Xeon).", "r²SCAN relaxation of the stack in our DFT code, 10 runs (392 atoms): 191 to 726 s each on 16 vCPUs (AMD EPYC, Intel Xeon)."]}